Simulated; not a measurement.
{"formula": "Li3Cr2ZrS6", "space_group": "C2/m", "property": "magnetic ground state among collinear orders", "method": {"name": "r²SCAN", "program": "dft", "known_error": "On metals of V to Ni other than oxides and halides in our tests, it told rightly whether a magnet has a net moment or is an antiferromagnet in 82 of 96, made strong magnets' net moments 14% too large on average, and gave moments to 13 of 22 that have no magnetic order. Its competing phases and elements may have used any of our builds. Put on one zero, their energies agreed within 0.13 meV per atom in nine of ten, but about one magnetic run in fifty ended in another state."}, "notes": ["The moments are spins alone, and a site's is that within a sphere whose radius is about 0.4 of its atom's shortest bond.", "A label such as S1 counts that element's sites, in the structure's order.", "Plain r²SCAN's moments in the antiferromagnetic metals that we tested were about right where the measured ones are large, but 1 to 2 μB too high where those are about 2 μB or less. Plain r²SCAN also gives moments, small or large, to many metals that have no magnetic order.", "Without a U, r²SCAN can turn an insulating sulfide or selenide with moments into a metal, as r²SCAN did GaV₄S₈ in our tests, though most such metals had no gap in HSE06 either."], "caution": "Some of these results are doubtful; see the notes after them.", "structure": {"cell": {"a": 6.186, "b": 10.812, "c": 6.385, "beta": 108.4}, "sites": [["Li", "2a", 0, 0, 0], ["Li", "4g", 0, 0.333, 0], ["Cr", "4h", 0, 0.1686, 0.5], ["Zr", "2d", 0, 0.5, 0.5], ["S", "4i", 0.2363, 0, 0.7342], ["S", "8j", 0.2456, 0.1703, 0.266]], "relaxed_in": "r²SCAN", "starting_structure": "a calculated one from the Alexandria database"}, "values": {"magnetic_order": "antiferromagnetic", "kind_of_order_is_decided_in_this_method": true, "net_moment_μB_per_formula_unit": 0.0, "site_moments_μB": {"Cr": [3.05, -3.05], "Zr": [0.06, -0.06], "S1": [0.03, -0.03]}, "list_of_orders": [{"order": "the ground state's order (spins opposed in 2/3 of the Cr–Cr pairs at 3.59 Å, none at 6.20 Å, all at 6.23 Å, none at 6.39 Å and all at 6.41 Å)", "energy_meV_per_magnetic_atom": -6.8}, {"order": "spins opposed in 2/3 of the Cr–Cr pairs at 3.59 Å, none at 6.20 Å, all at 6.23 Å, all at 6.39 Å and none at 6.41 Å", "energy_meV_per_magnetic_atom": -0.8}, {"order": "parallel spins", "energy_meV_per_magnetic_atom": 0}, {"order": "spins opposed in 2/3 of the Cr–Cr pairs at 3.59 Å, all at 6.20 Å, half at 6.23 Å, all at 6.39 Å and half at 6.41 Å", "energy_meV_per_magnetic_atom": 0.8}, {"order": "spins opposed in all of the Cr–Cr pairs at 3.59 Å, none at 6.20 Å, none at 6.23 Å, none at 6.39 Å and all at 6.41 Å", "energy_meV_per_magnetic_atom": 14.5}]}, "ground_state": {"method": "r²SCAN", "program": "dft", "energy_above_hull_meV_per_atom": 41}, "notes_on_the_results": {"notes": ["By their coarse meshes of k-points, the list's energies can be several meV off.", "Spins are opposed in all of the Cr–Cr pairs at 3.56 Å and in none at 3.65 Å. The spins form alternating (100) layers, 2.9 Å apart.", "This is the lowest state found from 13 collinear starts. The list's distances and energies, per Cr, are from rougher runs with fewer k-points, on the structure relaxed from parallel spins. With the two compared states relaxed and with the full k-points, this state lies 8.5 meV per Cr below parallel spins. The list leaves out further states, from +3.9 up.", "The ground state's Fermi level lies about 0.2 eV above a gap of about 1.5 eV, with 2 electrons between them for every 24 atoms."]}}